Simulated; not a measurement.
{"material": "amorphous SiO₂/largely crystalline HfO₂ with an oxide layer of 75% Sr and 25% Eu", "family": "dipole layers between amorphous silica and largely crystalline hafnia", "design": {"dopant": "Eu", "codopant": "Sr", "share": 75}, "added_cations_1e14_per_cm2": {"Eu": 1.81, "Sr": 5.44}, "method": "Learned potentials made this structure. NEP89 quenched the two films, and PET-MAD relaxed them, and then, with every mass set to 25 u, melted the middle of the stack at 5000 K, held it at 3200 K for 4.5 ps, cooled it to 1400 K in 9 ps and then to 100 K, and relaxed it. r²SCAN in VASP at 420 eV (PAW, Γ point, dipole correction) then relaxed it for up to 12 steps, towards 0.12 eV/Å. Atoms tagged 0 stayed where the potentials put them, and those tagged 2 moved as one body. A threshold shift is the vacuum step of a blank, which is the same stack with a layer of HfO₂, less this stack's. The learned potential is poor for open 4f shells, so it melted Y in place of Eu, and only the DFT relaxation tells the two apart. There Eu is trivalent, with its 4f electrons held in the core, so their levels are left out of the gap. Our DFT code has no PAW file of Eu, Gd or Yb with 4f in the core, so VASP calculated these cells. The undoped ones are our DFT code's.", "check_against_measurements": "This method missed its check: for six elements, differences between mean shifts were 0.32 V off, where 0.25 was allowed and predicting no change gives 0.44. That supports a large change's direction, and not its size. The other quantities are unchecked. No measured shift was compared for Eu. Measured with Sr alone, in other stacks: the most negative of five caps of unknown dose (Kirsch et al., Applied Physics Letters, 2008), whose shifts were 0.25 to 0.6 V in size (Sivasubramani et al., VLSI Symposium 2007).", "limits": "There is no silicon channel, gate metal or fixed charge, and the layer was put at the interface by hand. The potentials have no explicit long-range electrostatics. PET-MAD's energies favour large dipoles more than r²SCAN's do, so it probably exaggerates differences between layers. The slab's free faces can set its gap. The melt's height is fixed by an assumed volume for each oxide, which the added thickness mostly repeats.", "note": "This is one small glass. Its step scatters from glass to glass by 0.6 to 1.2 V, depending on the layer, so only the mean of many is a prediction. A state's shares are of its weight inside VASP's PAW spheres, and another division would give other shares.", "zero_of_the_shifts": "The blank only adds HfO₂ to HfO₂, which should shift nothing, yet its vacuum step lies 0.26 ± 0.05 V from that of the stack with no layer, for an unknown cause. So the zero of these shifts is unsure by about that much, and those from the blank were mostly more negative than the measured ones.", "threshold_shift_of_all_cells_V": {"mean": -1.008, "standard_error": 0.083, "cells": 128, "mean_from_the_stack_with_no_layer": -0.743}, "r2SCAN": {"vacuum_step_hafnia_less_silica_eV": -0.488, "slab_gap_eV": 4.109, "highest_filled_state_shares": {"O": 0.88, "Si": 0.0, "Hf": 0.12, "Sr": 0.0, "Eu": 0.0}, "lowest_empty_state_shares": {"O": 0.42, "Si": 0.09, "Hf": 0.23, "Sr": 0.12, "Eu": 0.13}, "threshold_shift_V": -1.418, "largest_force_left_eV_per_angstrom": 0.062, "dopants": {"Eu": {"effective_coordination_number": 5.05, "oxygen_bond_angstrom": 2.291, "share_of_its_oxygens_on_Si": 0.67, "share_of_its_oxygens_on_Hf": 0.44}, "Sr": {"effective_coordination_number": 4.78, "oxygen_bond_angstrom": 2.518, "share_of_its_oxygens_on_Si": 0.68, "share_of_its_oxygens_on_Hf": 0.45}}, "Si_O_Si_bridges": 40, "oxygens_on_one_Si": 16, "O_O_bonds": 0}, "structure_from_the_learned_potentials": {"cell_angstrom": [10.5, 10.5, 29.0], "elements": "O O O O O Si O Si O O O O Si O Si O Si O Si O O O O Si O Si Si Si O Si O O O Si O Si Si O Si Si O O Si O O Si O Si O O O O O O O Si Si O O O O Si O O O O O O Si O O Si O Hf O O O O Hf Hf O O Hf O O Hf O O Hf O Hf O O O O O Hf O Hf O O O O O O O Hf O O O Hf Hf Hf O O Hf O Hf Hf O O O Hf Hf Hf O O O O O O Hf Hf Hf O O Hf O O O O O O Hf O Sr Sr O O Sr Eu O Sr O O O O Sr Eu O Sr", "tags": "00010111010101100110000000010110111000000010110111001100010111111011110112222121121122112121222212112222122121122112121222111122211211121111121211111111111111111", "positions_angstrom": [[1.98, 3.914, 7.832], [7.871, 2.614, 7.95], [5.545, 5.747, 6.454], [5.558, 7.993, 10.5], [4.013, 0.08, 5.874], [2.368, 0.61, 12.253], [3.786, 6.16, 9.555], [0.857, 5.366, 11.569], [9.98, 6.447, 5.072], [9.024, 6.213, 13.95], [4.756, 4.007, 8.222], [3.869, 3.593, 10.586], [0.583, 4.335, 8.562], [7.702, 9.37, 9.819], [3.969, 7.553, 10.415], [0.914, 9.46, 8.811], [7.845, 2.907, 6.335], [8.414, 4.309, 9.844], [2.384, 10.069, 9.286], [8.814, 4.104, 5.814], [8.344, 1.584, 5.499], [6.611, 7.559, 8.131], [1.002, 4.284, 5.418], [5.262, 9.753, 6.49], [1.362, 9.98, 6.298], [8.335, 0.04, 6.022], [10.143, 5.045, 5.912], [8.898, 4.752, 13.232], [5.351, 8.254, 5.866], [7.49, 5.266, 10.703], [3.234, 9.928, 12.95], [2.798, 0.661, 8.125], [0.915, 6.873, 12.087], [7.801, 9.662, 14.68], [3.149, 2.037, 12.572], [9.176, 7.733, 5.71], [5.084, 4.227, 6.652], [10.095, 8.07, 7.007], [2.203, 3.553, 6.244], [0.196, 9.522, 7.363], [6.27, 3.27, 6.084], [4.989, 9.603, 8.077], [3.376, 3.582, 12.139], [9.394, 0.018, 7.277], [8.419, 1.639, 10.297], [4.533, 4.728, 9.645], [2.123, 1.965, 5.939], [4.139, 4.903, 14.572], [8.723, 10.092, 13.437], [2.058, 4.485, 12.232], [6.756, 10.362, 6.361], [8.835, 9.25, 5.093], [3.695, 7.306, 11.966], [2.285, 0.468, 10.613], [10.26, 2.956, 8.734], [2.582, 0.539, 6.526], [6.294, 7.138, 6.584], [3.117, 8.702, 9.702], [7.734, 7.048, 5.903], [4.506, 4.328, 13.069], [10.039, 4.58, 12.113], [9.393, 7.016, 15.322], [7.834, 6.829, 10.432], [2.956, 4.003, 15.185], [0.853, 0.598, 12.747], [10.331, 5.324, 7.515], [5.959, 5.049, 10.312], [0.866, 5.115, 9.946], [8.764, 2.817, 9.318], [7.524, 5.018, 12.316], [3.7, 4.014, 5.836], [6.955, 7.992, 9.63], [5.012, 4.04, 18.424], [1.632, 7.305, 22.4], [5.13, 0.622, 23.928], [10.382, 0.936, 22.102], [5.129, 3.43, 23.866], [8.356, 8.266, 15.388], [8.633, 2.055, 22.395], [5.324, 0.549, 17.956], [10.408, 10.275, 16.64], [1.63, 0.623, 23.923], [3.363, 3.232, 19.719], [10.382, 5.036, 19.194], [5.134, 8.683, 23.874], [5.133, 7.306, 22.404], [2.92, 7.342, 17.978], [1.776, 9.559, 18.817], [3.383, 9.971, 23.499], [1.634, 7.466, 20.335], [10.384, 9.973, 23.498], [5.348, 4.641, 15.676], [3.382, 0.937, 22.108], [8.632, 5.87, 23.925], [5.127, 5.869, 23.928], [6.886, 8.714, 21.923], [1.248, 8.87, 16.864], [10.382, 6.189, 22.106], [10.283, 3.052, 19.518], [5.068, 7.434, 20.218], [1.63, 5.869, 23.921], [3.382, 6.19, 22.105], [1.628, 3.43, 23.86], [6.881, 6.19, 22.112], [7.746, 4.682, 18.719], [3.375, 3.459, 21.91], [10.379, 4.719, 23.49], [7.177, 10.094, 18.552], [10.382, 8.71, 21.92], [2.31, 4.036, 17.858], [8.762, 6.352, 18.496], [3.378, 4.719, 23.492], [5.131, 2.055, 22.399], [8.551, 2.413, 20.271], [2.881, 5.139, 20.029], [6.883, 9.972, 23.504], [7.048, 7.358, 18.252], [1.631, 2.054, 22.392], [6.693, 8.616, 19.764], [1.635, 8.681, 23.869], [8.63, 3.431, 23.864], [10.377, 3.46, 21.907], [1.747, 5.811, 18.709], [3.969, 3.253, 16.816], [0.053, 8.838, 19.829], [4.855, 9.891, 19.603], [6.88, 3.464, 21.913], [6.882, 0.94, 22.114], [8.634, 8.682, 23.877], [9.679, 2.412, 17.7], [2.545, 9.175, 15.423], [6.88, 4.72, 23.497], [6.737, 3.232, 19.603], [3.36, 8.537, 19.711], [0.452, 7.5, 15.364], [8.637, 0.624, 23.925], [8.78, 0.6, 17.71], [1.547, 2.343, 20.197], [3.648, 1.75, 18.214], [6.268, 9.275, 14.205], [8.699, 7.696, 20.202], [3.39, 8.713, 21.918], [3.954, 6.528, 14.539], [8.633, 7.309, 22.405], [4.93, 9.47, 16.862], [10.087, 1.353, 14.582], [6.352, 0.706, 9.104], [6.922, 2.002, 18.018], [9.694, 10.49, 19.37], [9.568, 10.186, 11.202], [4.426, 10.288, 14.926], [8.811, 3.525, 14.231], [7.615, 3.72, 16.325], [4.882, 1.611, 16.005], [5.109, 2.27, 20.34], [8.971, 5.982, 16.514], [0.023, 7.586, 18.176], [5.954, 7.176, 12.909], [2.258, 7.807, 13.576], [7.897, 0.375, 15.798], [5.085, 6.925, 16.973]]}, "structure_after_r2SCAN": {"cell_angstrom": [10.5, 10.5, 29.0], "elements": "O O O O O Si O Si O O O O Si O Si O Si O Si O O O O Si O Si Si Si O Si O O O Si O Si Si O Si Si O O Si O O Si O Si O O O O O O O Si Si O O O O Si O O O O O O Si O O Si O Hf O O O O Hf Hf O O Hf O O Hf O O Hf O Hf O O O O O Hf O Hf O O O O O O O Hf O O O Hf Hf Hf O O Hf O Hf Hf O O O Hf Hf Hf O O O O O O Hf Hf Hf O O Hf O O O O O O Hf O Sr Sr O O Sr Eu O Sr O O O O Sr Eu O Sr", "tags": "00010111010101100110000000010110111000000010110111001100010111111011110112222121121122112121222212112222122121122112121222111122211211121111121211111111111111111", "positions_angstrom": [[1.98, 3.914, 7.832], [7.871, 2.614, 7.95], [5.545, 5.747, 6.454], [5.525, 7.989, 10.501], [4.013, 0.08, 5.874], [2.166, 0.712, 12.232], [3.749, 6.208, 9.508], [0.756, 5.332, 11.584], [9.98, 6.447, 5.072], [8.854, 6.177, 13.94], [4.756, 4.007, 8.222], [3.802, 3.657, 10.582], [0.583, 4.335, 8.562], [7.653, 9.395, 9.824], [3.932, 7.579, 10.413], [0.914, 9.46, 8.811], [7.845, 2.907, 6.335], [8.388, 4.347, 9.802], [2.339, 10.115, 9.307], [8.814, 4.104, 5.814], [8.344, 1.584, 5.499], [6.611, 7.559, 8.131], [1.002, 4.284, 5.418], [5.262, 9.753, 6.49], [1.362, 9.98, 6.298], [8.335, 0.04, 6.022], [10.143, 5.045, 5.912], [8.78, 4.704, 13.244], [5.351, 8.254, 5.866], [7.446, 5.275, 10.682], [2.913, 9.946, 12.909], [2.798, 0.661, 8.125], [0.769, 6.852, 12.062], [7.568, 9.681, 14.655], [3.114, 2.044, 12.542], [9.176, 7.733, 5.71], [5.084, 4.227, 6.652], [10.095, 8.07, 7.007], [2.203, 3.553, 6.244], [0.196, 9.522, 7.363], [6.27, 3.27, 6.084], [4.989, 9.603, 8.077], [3.314, 3.609, 12.136], [9.394, 0.018, 7.277], [8.372, 1.687, 10.309], [4.485, 4.765, 9.623], [2.123, 1.965, 5.939], [4.004, 4.913, 14.582], [8.583, 10.107, 13.48], [1.994, 4.504, 12.252], [6.756, 10.362, 6.361], [8.835, 9.25, 5.093], [3.63, 7.303, 11.953], [2.104, 0.544, 10.596], [10.26, 2.956, 8.734], [2.582, 0.539, 6.526], [6.294, 7.138, 6.584], [3.121, 8.796, 9.76], [7.734, 7.048, 5.903], [4.44, 4.32, 13.098], [9.967, 4.523, 12.165], [9.101, 6.991, 15.33], [7.796, 6.843, 10.449], [2.785, 4.036, 15.15], [0.666, 0.865, 12.733], [10.331, 5.324, 7.515], [5.915, 5.078, 10.28], [0.822, 5.082, 9.966], [8.756, 2.844, 9.316], [7.444, 4.958, 12.278], [3.7, 4.014, 5.836], [6.924, 8.003, 9.638], [4.712, 3.986, 18.491], [1.255, 7.225, 22.381], [4.752, 0.542, 23.909], [10.004, 0.855, 22.082], [4.751, 3.349, 23.847], [8.007, 8.204, 15.295], [8.256, 1.974, 22.376], [5.029, 0.554, 17.965], [10.097, 10.223, 16.693], [1.252, 0.542, 23.904], [2.999, 3.153, 19.709], [10.068, 4.986, 19.152], [4.756, 8.602, 23.855], [4.756, 7.226, 22.385], [2.589, 7.315, 17.97], [1.428, 9.492, 18.862], [3.006, 9.89, 23.48], [1.271, 7.375, 20.323], [10.006, 9.892, 23.478], [5.154, 4.69, 15.739], [3.004, 0.856, 22.089], [8.255, 5.789, 23.906], [4.75, 5.788, 23.908], [6.509, 8.634, 21.904], [0.952, 8.839, 16.889], [10.004, 6.108, 22.086], [9.907, 3.029, 19.562], [4.708, 7.373, 20.233], [1.253, 5.788, 23.902], [3.004, 6.109, 22.086], [1.251, 3.349, 23.841], [6.504, 6.11, 22.093], [7.467, 4.61, 18.781], [2.998, 3.378, 21.891], [10.002, 4.638, 23.471], [6.839, 10.036, 18.565], [10.004, 8.629, 21.9], [2.029, 4.046, 17.796], [8.43, 6.298, 18.498], [3.0, 4.639, 23.472], [4.753, 1.974, 22.38], [8.19, 2.326, 20.281], [2.498, 5.045, 20.02], [6.506, 9.892, 23.484], [6.702, 7.289, 18.252], [1.253, 1.974, 22.373], [6.332, 8.538, 19.748], [1.258, 8.6, 23.85], [8.253, 3.35, 23.845], [9.999, 3.38, 21.888], [1.417, 5.759, 18.687], [3.716, 3.298, 16.847], [-0.301, 8.748, 19.828], [4.491, 9.768, 19.488], [6.502, 3.383, 21.894], [6.505, 0.859, 22.095], [8.256, 8.601, 23.858], [9.356, 2.357, 17.746], [2.276, 9.209, 15.476], [6.503, 4.639, 23.477], [6.387, 3.19, 19.64], [3.0, 8.456, 19.736], [0.148, 7.5, 15.425], [8.259, 0.543, 23.906], [8.453, 0.551, 17.76], [1.178, 2.298, 20.174], [3.318, 1.743, 18.157], [6.049, 9.381, 14.086], [8.337, 7.608, 20.192], [3.013, 8.632, 21.899], [3.826, 6.539, 14.508], [8.256, 7.228, 22.386], [4.739, 9.548, 16.757], [9.902, 1.36, 14.693], [6.294, 0.736, 9.174], [6.627, 1.951, 18.068], [9.336, 10.391, 19.392], [9.468, 10.244, 11.258], [4.194, 10.428, 14.857], [8.639, 3.498, 14.266], [7.356, 3.65, 16.352], [4.695, 1.715, 16.041], [4.75, 2.166, 20.317], [8.629, 5.965, 16.512], [-0.322, 7.533, 18.17], [5.887, 7.172, 12.945], [2.099, 7.81, 13.567], [7.634, 0.348, 15.816], [4.766, 7.087, 16.869]]}, "run_times": ["melt and quench of 2 cells with the learned potential PET-MAD, 64 runs (161 atoms): 1,931 to 5,747 s each on 4 vCPUs (AMD EPYC, Intel Xeon).", "r²SCAN relaxation in VASP, 128 runs (161 atoms): 1,063 to 5,224 s each on 16 vCPUs (AMD EPYC, Intel Xeon).", "HSE06 single point in VASP, 4 runs (161 atoms): 1,303 to 2,457 s each on 16 vCPUs (AMD EPYC, Intel Xeon)."]}